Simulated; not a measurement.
{"formula": "InOF", "space_group": "Pmmn", "property": "effective masses", "method": {"name": "r²SCAN+rVV10 without spin–orbit coupling or phonons, as the bare bands' conductivity masses, averaged over each edge's carriers at 300 K", "program": "The DFT code and BoltzTraP2 26.3.1", "known_error": "In our tests against HSE06 with spin–orbit coupling, r²SCAN's mean masses were 8% off for the electrons of 12 semiconductors and 13% off for the holes of nine, which were mostly too light."}, "notes": ["The layers lie in the ab plane.", "A carrier's mass is the harmonic mean over directions.", "The distance to the next band is the least at one k-point, among the states within 0.1 eV of the edge.", "Coordinates of k are in the reciprocal axes of the conventional cell.", "The remaining notes are on the crystal's structure and ground state.", "The gap of an oxide of Zn, Cd, In or tetravalent Sn in r²SCAN+rVV10 is often half the real one."], "caution": "The crystal's structure or ground state is in some doubt; see the notes after the results.", "structure": {"origin_choice": 2, "cell": {"a": 3.394, "b": 4.038, "c": 5.577}, "sites": [["In", "2a", 0.25, 0.25, 0.1849], ["O", "2b", 0.25, 0.75, 0.0751], ["F", "2b", 0.25, 0.75, 0.5799]], "relaxed_in": "r²SCAN+rVV10", "starting_structure": "a calculated one from the Open Quantum Materials Database"}, "values": {"electron_mass_mₑ": 0.3, "electron_masses_by_direction_mₑ": {"along b": 0.28, "along a": 0.29, "along c": 0.33}, "electron_mass_within_layers_mₑ": 0.28, "electron_density_of_states_mass_mₑ": 0.3, "effective_density_of_conduction_states_at_300_K_per_cm3": 4e+18, "conduction_bottom_at": "Γ", "distance_to_the_next_conduction_band_eV": 3.89, "hole_mass_mₑ": 1.7, "hole_masses_by_direction_mₑ": {"along b": 0.74, "along a": 3.1, "along c": 21}, "hole_mass_within_layers_mₑ": 1.2, "hole_density_of_states_mass_mₑ": 12, "effective_density_of_valence_states_at_300_K_per_cm3": 9.9e+20, "valence_top_at": "near k = (0.36, 0.44, 0.47)", "distance_to_the_next_valence_band_eV": 0.0}, "ground_state": {"method": "r²SCAN+rVV10", "program": "dft", "energy_above_hull_meV_per_atom": 70, "magnetic_order": "none"}, "notes_on_the_results": {"notes": ["The remaining notes are on the crystal's structure and ground state.", "The crystal lies 70 meV per atom above another structure of this formula, one from the Materials Project in space group Fddd."]}, "run_times": {"this_property": ["r²SCAN+rVV10 single point with band energies, 6 runs (6 atoms, 120 k-points): from 4 s (bands at 1 k-point) to 19 s (bands at 258 k-points) on 4 vCPUs (Intel Xeon), summing to 55 s.", "BoltzTraP2, band interpolation and Boltzmann transport (6 atoms, 3 bands, 642 irreducible k-points): 9 s on 4 vCPUs (Intel Xeon).", "Together these used 4.3 vCPU-minutes."]}}